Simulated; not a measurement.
{"material": "VCoSi on GaN(000-1)", "family": "contacts to nitride semiconductors", "design": {"semiconductor": "GaN", "face": "(000-1)", "contact": "VCoSi"}, "name": "VCoSi on GaN(000-1)", "semiconductor": "GaN", "semiconductor_face": "(000-1)", "contact": "VCoSi", "contact_structure": "relaxed from COD 8102916", "contact_space_group": "Pnma", "spin": "none, so any magnetic order is left out", "terminating_element": null, "segregated_element": null, "method": "Periodic cells of alternating semiconductor and contact, each with two interfaces and its own orientation of the contact, which takes the strain. The learned potential PET-MAD chose each cell's endings and arrangement. Our DFT code then relaxed all but the semiconductor's middle in r²SCAN (PAW, 480 eV). A barrier joins r²SCAN's Fermi level to the bulk's HSE06 band edges through the electrostatic potential in that middle, with spin–orbit coupling in the valence edge. It is the named face's, and the interface energy is the mean of that face's and the opposite one's. The interface energy is against the bulk semiconductor and the strained contact, whose strain energy is the learned potential's, at the chemical potentials given, which are in the middle of any range that is left free, and against the pure element for any added atoms. That with no reservoir has each cell at the potentials that favour it least, of those that the two crystals allow. A relaxation has settled once its forces are under 0.12 eV/Å and the next step promises under 0.03 eV, or once they are under 0.35 eV/Å and two steps have gained under 0.03 eV.", "check_against_measurements": {"summary": "This method failed its comparison with measurements on such contacts. Against published electron barriers of 13 contacts on GaN and AlN, it was 1.16 eV off (root mean square), though studies of n-type and p-type layers differ by more than that among themselves. Within one study, the difference between two contacts was 1.00 eV off, which is worse than the 0.42 eV of predicting none. AlGaN₂, BN, most compounds and interface energies are unchecked. That comparison came before the search was made to favour stoichiometric faces, and a rerun of most of its cases was still worse than predicting none. The calculated gaps of GaN and AlN are 3.15 and 5.61 eV, against a measured 3.43 (Liu et al., MRS Proceedings) and 6.02 (Physical Review B 82, 075208, 2010). So these values are this method's, and aren't known to be a real contact's.", "properties": {}}, "notes": ["with one cell, the barrier is that of the arrangement found, and another search could give a different one", "on this polar face the barrier is rough, as the potential's slope in the semiconductor's middle is followed in a straight line to the face", "every interface is clean and at 0 K; the search lets the outer 3 to 4 Å of each crystal mix, which for a reactive metal can take up most or all of the contact, as that may be only 11 Å thick", "the search is short and can miss the lowest arrangement, and the barriers have no image lowering or band bending", "the k-mesh is shifted to leave out the zone's centre, so states at a band's very edge aren't sampled; a negative barrier means that the Fermi level lies in the band, and its size is rough", "VASP supplied the band edges' small steps from the k-mesh to the true extrema, and the spin–orbit shift", "in choosing the cells, any more or less N than a stoichiometric face has was priced at whichever end of the semiconductor's range of chemical potentials favours it least", "the search could add or remove outer atoms, so the element that meets the contact needn't be the one that usually ends this face"], "electron_barrier_eV": 0.83, "hole_barrier_eV": 2.32, "hse06_band_gap_eV": 3.15, "interface_energy_J_per_m2": 2.48, "interface_energy_with_no_reservoir_J_per_m2": 2.61, "values_are": "means over the cells", "cells_without_a_result": 0, "barrier_standard_error_eV": 0.27, "barrier_standard_error_is": "from the 0.27 eV by which such a contact's cells usually scatter", "chemical_potentials_against_the_elements_eV": {"Ga": -0.65, "N": -0.65, "V": -0.55, "Co": -0.55, "Si": -0.55}, "cells": [{"contact_face": "(100)", "contact_strains_percent": [4.7, -5.8], "area_angstrom2": 70.4, "formula": "Co25Ga72N72Si24V24", "electron_barrier_eV": 0.83, "hole_barrier_eV": 2.32, "interface_energy_J_per_m2": 2.48, "rough_electron_barrier_at_the_opposite_face_eV": 1.09, "k_mesh": [4, 2, 1], "largest_force_eV_per_angstrom": 0.112, "relaxation_settled": true, "thickest_mixed_layer_angstrom": 0.0, "contact_atoms": 73, "contact_atoms_over_3.6_angstrom_from_the_semiconductors": 47, "structure_from_the_learned_potential": {"lattice_angstrom": [[6.377, 0.0, 0.0], [0.0, 11.045, 0.0], [0.594, -2.818, 35.978]], "species": ["Co", "Co", "Co", "V", "V", "V", "V", "V", "V", "Co", "Co", "Co", "Co", "Si", "Si", "Si", "Si", "Si", "Si", "Co", "Co", "Co", "Ga", "Ga", "Ga", "Ga", "Ga", "Ga", "Ga", "Ga", "N", "N", "N", "N", "N", "N", "N", "N", "Ga", "Ga", "Ga", "Ga", "Ga", "Ga", "Ga", "Ga", "N", "N", "N", "N", "N", "N", "N", "N", "Ga", "Ga", "Ga", "Ga", "Ga", "Ga", "Ga", "Ga", "N", "N", "N", "N", "N", "N", "N", "N", "Ga", "Ga", "Ga", "Ga", "Ga", "Ga", "Ga", "Ga", "N", "N", "N", "N", "N", "N", "N", "N", "Ga", "Ga", "Ga", "Ga", "Ga", "Ga", "Ga", "Ga", "N", "N", "N", "N", "N", "N", "N", "N", "Ga", "Ga", "Ga", "Ga", "Ga", "Ga", "Ga", "Ga", "N", "N", "N", "N", "N", "N", "N", "N", "Ga", "Ga", "Ga", "Ga", "Ga", "Ga", "Ga", "Ga", "N", "N", "N", "N", "N", "N", "N", "N", "Ga", "Ga", "Ga", "Ga", "Ga", "Ga", "Ga", "Ga", "N", "N", "N", "N", "N", "N", "N", "N", "Ga", "Ga", "Ga", "Ga", "Ga", "Ga", "Ga", "Ga", "N", "N", "N", "N", "N", "N", "N", "N", "V", "V", "V", "V", "V", "V", "Co", "Co", "Co", "Si", "Si", "Si", "Si", "Si", "Si", "Co", "Co", "Co", "V", "V", "V", "V", "V", "V", "Co", "Co", "Co", "Si", "Si", "Si", "Si", "Si", "Si", "Co", "Co", "Co", "V", "V", "V", "V", "V", "V", "Co", "Co", "Co", "Si", "Si", "Si", "Si", "Si", "Si"], "cartesian_positions_angstrom": [[1.198, 5.583, -15.315], [1.062, 9.276, -15.518], [1.057, 1.846, -15.528], [4.967, 9.276, -14.735], [5.165, 5.58, -14.735], [5.025, 1.835, -14.716], [2.693, 0.056, -14.607], [2.66, 7.568, -14.619], [2.594, 3.589, -14.605], [0.193, 3.667, -13.977], [0.262, 7.465, -13.898], [0.293, 0.036, -13.892], [3.236, 5.589, -13.449], [1.474, 9.296, -13.242], [0.986, 5.527, -13.004], [1.281, 1.865, -13.211], [4.543, 3.717, -13.059], [4.569, 7.461, -13.044], [4.633, 11.034, -12.975], [3.432, 1.836, -12.736], [3.411, 9.25, -12.334], [5.916, 9.268, -12.278], [3.193, 5.497, -10.894], [1.577, 8.278, -10.762], [3.214, 0.127, -10.723], [4.732, 2.762, -10.703], [1.646, 2.719, -10.718], [6.362, 0.033, -10.696], [4.75, 8.179, -10.52], [0.074, 5.489, -10.692], [3.166, 9.246, -10.129], [1.652, 6.48, -10.07], [-0.007, 9.192, -10.086], [0.019, 3.634, -10.092], [1.574, 0.884, -10.029], [3.154, 3.717, -10.027], [4.801, 6.339, -10.056], [4.813, 0.946, -9.972], [1.62, 6.448, -8.116], [3.173, 3.694, -8.089], [1.588, 0.913, -8.075], [0.008, 3.663, -8.113], [-0.004, 9.208, -8.076], [4.79, 0.936, -8.045], [3.175, 9.222, -8.094], [4.785, 6.388, -8.088], [4.77, 8.266, -7.513], [0.026, 5.513, -7.485], [1.592, 8.292, -7.484], [3.189, -0.002, -7.46], [-0.001, -0.012, -7.446], [1.592, 2.748, -7.457], [4.778, 2.78, -7.455], [3.185, 5.524, -7.446], [0.009, 5.519, -5.516], [1.595, 8.281, -5.508], [0.001, -0.004, -5.489], [1.593, 2.761, -5.501], [3.189, 5.523, -5.496], [4.78, 8.275, -5.519], [3.189, -0.001, -5.496], [4.784, 2.772, -5.5], [4.79, 6.441, -4.883], [6.372, 9.195, -4.884], [4.782, 0.923, -4.876], [6.379, 3.684, -4.872], [1.594, 6.446, -4.877], [3.19, 9.199, -4.884], [1.594, 0.918, -4.872], [3.186, 3.682, -4.87], [4.783, 6.443, -2.917], [6.377, 9.204, -2.917], [4.783, 0.92, -2.917], [6.377, 3.682, -2.917], [1.594, 6.443, -2.917], [3.188, 9.204, -2.917], [1.594, 0.92, -2.917], [3.188, 3.682, -2.917], [0.0, 5.522, -2.277], [1.594, 8.284, -2.277], [0.0, 0.0, -2.277], [1.594, 2.761, -2.277], [3.188, 5.522, -2.277], [4.783, 8.284, -2.277], [3.188, 0.0, -2.277], [4.783, 2.761, -2.277], [0.0, 5.522, -0.32], [1.594, 8.284, -0.32], [0.0, 0.0, -0.32], [1.594, 2.761, -0.32], [3.188, 5.522, -0.32], [4.783, 8.284, -0.32], [3.188, 0.0, -0.32], [4.783, 2.761, -0.32], [4.783, 6.443, 0.32], [6.377, 9.204, 0.32], [4.783, 0.92, 0.32], [6.377, 3.682, 0.32], [1.594, 6.443, 0.32], [3.188, 9.204, 0.32], [1.594, 0.92, 0.32], [3.188, 3.682, 0.32], [4.783, 6.443, 2.277], [6.377, 9.204, 2.277], [4.783, 0.92, 2.277], [6.377, 3.682, 2.277], [1.594, 6.443, 2.277], [3.188, 9.204, 2.277], [1.594, 0.92, 2.277], [3.188, 3.682, 2.277], [0.0, 5.522, 2.917], [1.594, 8.284, 2.917], [0.0, 0.0, 2.917], [1.594, 2.761, 2.917], [3.188, 5.522, 2.917], [4.783, 8.284, 2.917], [3.188, 0.0, 2.917], [4.783, 2.761, 2.917], [0.0, 5.522, 4.862], [1.592, 8.289, 4.86], [0.001, 0.007, 4.861], [1.599, 2.764, 4.858], [3.194, 5.53, 4.855], [4.782, 8.287, 4.859], [3.193, -0.002, 4.858], [4.777, 2.763, 4.858], [4.784, 6.448, 5.519], [6.372, 9.211, 5.514], [4.78, 0.924, 5.519], [6.374, 3.672, 5.505], [1.598, 6.445, 5.501], [3.188, 9.203, 5.518], [1.603, 0.922, 5.51], [3.187, 3.693, 5.522], [6.364, 3.653, 7.436], [1.623, 0.917, 7.442], [1.605, 6.444, 7.432], [6.36, 9.221, 7.45], [4.772, 0.929, 7.457], [3.187, 9.194, 7.457], [3.186, 3.717, 7.461], [4.789, 6.458, 7.46], [0.014, 5.496, 8.046], [1.569, 8.284, 8.083], [0.015, 0.031, 8.089], [1.601, 2.757, 8.101], [4.755, 2.769, 8.122], [3.197, 11.023, 8.132], [3.195, 5.558, 8.144], [4.782, 8.295, 8.141], [0.061, 5.449, 9.948], [1.503, 8.237, 10.001], [0.033, 0.106, 10.004], [1.626, 2.755, 10.022], [4.682, 2.77, 10.064], [3.238, 10.947, 10.075], [3.213, 5.645, 10.103], [4.782, 8.28, 10.103], [6.364, 3.606, 10.652], [4.785, 0.924, 10.696], [4.935, 6.434, 10.678], [6.364, 9.307, 10.672], [3.125, 3.779, 10.716], [3.107, 9.083, 10.723], [1.682, 0.921, 10.736], [1.519, 6.448, 10.764], [6.273, 2.99, 12.454], [5.944, 6.458, 12.428], [6.169, 9.879, 12.485], [2.657, 4.279, 12.548], [2.713, 8.465, 12.56], [2.287, 1.029, 12.58], [4.892, 0.897, 12.666], [4.878, 8.286, 13.382], [4.914, 4.568, 13.389], [3.706, 6.398, 13.721], [3.803, 10.278, 13.717], [3.864, 2.607, 13.747], [0.355, 0.93, 13.951], [0.667, 4.626, 14.015], [0.667, 8.242, 13.998], [1.646, 10.189, 14.404], [1.694, 6.433, 14.506], [1.673, 2.702, 14.485], [5.639, 6.423, 15.317], [5.667, 10.06, 15.366], [5.7, 2.824, 15.397], [3.378, 4.525, 15.486], [3.367, 8.329, 15.462], [3.387, 0.915, 15.48], [0.942, 4.592, 16.229], [0.935, 8.274, 16.202], [0.897, 0.909, 16.141], [2.062, 2.726, 16.714], [2.082, 6.434, 16.722], [2.052, 10.138, 16.671], [5.254, 4.602, 17.031], [5.246, 8.258, 16.987], [5.264, 0.92, 17.01], [4.118, 2.752, 17.553], [4.12, 6.431, 17.492], [4.11, 10.121, 17.495], [0.182, 2.773, 18.282], [0.169, 6.437, 18.243], [0.157, 10.09, 18.231], [2.477, 4.563, 18.41], [2.427, 8.304, 18.392], [2.484, 0.911, 18.39], [4.851, 4.602, 19.225], [4.838, 8.279, 19.167], [4.854, 0.906, 19.212], [3.775, 2.749, 19.784], [3.701, 6.471, 19.664], [3.725, 10.095, 19.682], [0.575, 4.601, 19.921], [0.508, 8.259, 19.909], [0.585, 0.917, 19.866]]}, "structure_relaxed_in_r2scan": {"lattice_angstrom": [[6.377, 0.0, 0.0], [0.0, 11.045, 0.0], [0.552, -2.84, 36.021]], "species": ["Co", "Co", "Co", "V", "V", "V", "V", "V", "V", "Co", "Co", "Co", "Co", "Si", "Si", "Si", "Si", "Si", "Si", "Co", "Co", "Co", "Ga", "Ga", "Ga", "Ga", "Ga", "Ga", "Ga", "Ga", "N", "N", "N", "N", "N", "N", "N", "N", "Ga", "Ga", "Ga", "Ga", "Ga", "Ga", "Ga", "Ga", "N", "N", "N", "N", "N", "N", "N", "N", "Ga", "Ga", "Ga", "Ga", "Ga", "Ga", "Ga", "Ga", "N", "N", "N", "N", "N", "N", "N", "N", "Ga", "Ga", "Ga", "Ga", "Ga", "Ga", "Ga", "Ga", "N", "N", "N", "N", "N", "N", "N", "N", "Ga", "Ga", "Ga", "Ga", "Ga", "Ga", "Ga", "Ga", "N", "N", "N", "N", "N", "N", "N", "N", "Ga", "Ga", "Ga", "Ga", "Ga", "Ga", "Ga", "Ga", "N", "N", "N", "N", "N", "N", "N", "N", "Ga", "Ga", "Ga", "Ga", "Ga", "Ga", "Ga", "Ga", "N", "N", "N", "N", "N", "N", "N", "N", "Ga", "Ga", "Ga", "Ga", "Ga", "Ga", "Ga", "Ga", "N", "N", "N", "N", "N", "N", "N", "N", "Ga", "Ga", "Ga", "Ga", "Ga", "Ga", "Ga", "Ga", "N", "N", "N", "N", "N", "N", "N", "N", "V", "V", "V", "V", "V", "V", "Co", "Co", "Co", "Si", "Si", "Si", "Si", "Si", "Si", "Co", "Co", "Co", "V", "V", "V", "V", "V", "V", "Co", "Co", "Co", "Si", "Si", "Si", "Si", "Si", "Si", "Co", "Co", "Co", "V", "V", "V", "V", "V", "V", "Co", "Co", "Co", "Si", "Si", "Si", "Si", "Si", "Si"], "cartesian_positions_angstrom": [[1.216, 5.596, -15.353], [1.095, 9.291, -15.532], [1.091, 1.859, -15.535], [5.009, 9.301, -14.73], [5.233, 5.588, -14.695], [5.07, 1.833, -14.772], [2.737, 0.104, -14.604], [2.711, 7.613, -14.602], [2.613, 3.57, -14.611], [0.209, 3.7, -13.976], [0.292, 7.456, -13.907], [0.316, 0.056, -13.919], [3.301, 5.589, -13.491], [1.468, 9.308, -13.262], [1.073, 5.534, -13.041], [1.261, 1.89, -13.238], [4.55, 3.646, -13.093], [4.62, 7.478, -13.054], [4.689, 11.094, -12.969], [3.375, 1.802, -12.682], [3.446, 9.295, -12.445], [5.926, 9.304, -12.28], [3.174, 5.502, -10.941], [1.557, 8.31, -10.769], [3.205, 0.121, -10.747], [4.722, 2.756, -10.721], [1.646, 2.69, -10.77], [6.336, 0.012, -10.673], [4.725, 8.206, -10.557], [0.076, 5.484, -10.744], [3.146, 9.245, -10.082], [1.644, 6.494, -10.088], [-0.031, 9.176, -10.033], [0.019, 3.631, -10.109], [1.559, 0.868, -10.01], [3.14, 3.723, -10.041], [4.798, 6.349, -10.088], [4.802, 0.947, -9.948], [1.614, 6.452, -8.144], [3.165, 3.697, -8.115], [1.58, 0.908, -8.078], [0.005, 3.662, -8.145], [-0.014, 9.204, -8.071], [4.783, 0.936, -8.041], [3.165, 9.223, -8.1], [4.782, 6.392, -8.129], [4.761, 8.263, -7.493], [0.02, 5.513, -7.49], [1.585, 8.288, -7.466], [3.182, -0.001, -7.439], [-0.008, -0.014, -7.423], [1.586, 2.752, -7.455], [4.774, 2.788, -7.451], [3.182, 5.529, -7.453], [0.005, 5.52, -5.532], [1.59, 8.281, -5.51], [-0.004, -0.003, -5.486], [1.589, 2.764, -5.511], [3.185, 5.525, -5.512], [4.774, 8.274, -5.523], [3.184, -0.0, -5.495], [4.78, 2.777, -5.508], [4.786, 6.439, -4.875], [6.368, 9.195, -4.869], [4.778, 0.928, -4.864], [6.376, 3.687, -4.866], [1.591, 6.444, -4.87], [3.186, 9.199, -4.869], [1.591, 0.922, -4.86], [3.182, 3.686, -4.864], [4.783, 6.443, -2.917], [6.377, 9.204, -2.917], [4.783, 0.92, -2.917], [6.377, 3.682, -2.917], [1.594, 6.443, -2.917], [3.188, 9.204, -2.917], [1.594, 0.92, -2.917], [3.188, 3.682, -2.917], [0.0, 5.522, -2.277], [1.594, 8.284, -2.277], [0.0, 0.0, -2.277], [1.594, 2.761, -2.277], [3.188, 5.522, -2.277], [4.783, 8.284, -2.277], [3.188, 0.0, -2.277], [4.783, 2.761, -2.277], [0.0, 5.522, -0.32], [1.594, 8.284, -0.32], [0.0, 0.0, -0.32], [1.594, 2.761, -0.32], [3.188, 5.522, -0.32], [4.783, 8.284, -0.32], [3.188, 0.0, -0.32], [4.783, 2.761, -0.32], [4.783, 6.443, 0.32], [6.377, 9.204, 0.32], [4.783, 0.92, 0.32], [6.377, 3.682, 0.32], [1.594, 6.443, 0.32], [3.188, 9.204, 0.32], [1.594, 0.92, 0.32], [3.188, 3.682, 0.32], [4.783, 6.443, 2.277], [6.377, 9.204, 2.277], [4.783, 0.92, 2.277], [6.377, 3.682, 2.277], [1.594, 6.443, 2.277], [3.188, 9.204, 2.277], [1.594, 0.92, 2.277], [3.188, 3.682, 2.277], [0.0, 5.522, 2.917], [1.594, 8.284, 2.917], [0.0, 0.0, 2.917], [1.594, 2.761, 2.917], [3.188, 5.522, 2.917], [4.783, 8.284, 2.917], [3.188, 0.0, 2.917], [4.783, 2.761, 2.917], [0.002, 5.524, 4.873], [1.593, 8.291, 4.873], [0.003, 0.008, 4.872], [1.601, 2.764, 4.872], [3.196, 5.532, 4.867], [4.783, 8.288, 4.87], [3.194, -0.002, 4.869], [4.778, 2.765, 4.869], [4.788, 6.45, 5.511], [6.373, 9.215, 5.505], [4.782, 0.926, 5.51], [6.376, 3.676, 5.496], [1.6, 6.448, 5.496], [3.19, 9.206, 5.512], [1.605, 0.921, 5.506], [3.191, 3.695, 5.512], [6.371, 3.659, 7.445], [1.627, 0.914, 7.458], [1.61, 6.448, 7.446], [6.36, 9.223, 7.46], [4.776, 0.928, 7.464], [3.191, 9.197, 7.473], [3.193, 3.718, 7.471], [4.795, 6.459, 7.473], [0.021, 5.501, 8.039], [1.57, 8.291, 8.065], [0.013, 0.032, 8.084], [1.606, 2.76, 8.072], [4.766, 2.766, 8.107], [3.208, 11.029, 8.127], [3.201, 5.558, 8.128], [4.787, 8.295, 8.123], [0.072, 5.462, 9.966], [1.502, 8.266, 10.009], [0.025, 0.119, 10.026], [1.622, 2.756, 10.013], [4.696, 2.764, 10.074], [3.256, 10.944, 10.107], [3.22, 5.656, 10.12], [4.783, 8.283, 10.121], [6.365, 3.612, 10.629], [4.79, 0.94, 10.754], [4.939, 6.434, 10.673], [6.358, 9.324, 10.668], [3.137, 3.777, 10.672], [3.108, 9.088, 10.711], [1.688, 0.919, 10.691], [1.54, 6.475, 10.748], [6.396, 2.943, 12.44], [5.93, 6.442, 12.47], [6.105, 9.861, 12.504], [2.551, 4.108, 12.497], [2.739, 8.31, 12.564], [2.32, 1.271, 12.511], [4.87, 0.868, 12.812], [4.853, 8.267, 13.396], [4.925, 4.593, 13.382], [3.679, 6.346, 13.759], [3.709, 10.243, 13.685], [3.884, 2.664, 13.784], [0.432, 0.935, 13.942], [0.643, 4.59, 14.033], [0.681, 8.221, 13.978], [1.624, 10.176, 14.419], [1.671, 6.39, 14.535], [1.701, 2.711, 14.599], [5.645, 6.415, 15.318], [5.632, 10.12, 15.319], [5.722, 2.774, 15.387], [3.336, 4.516, 15.498], [3.312, 8.291, 15.45], [3.356, 0.906, 15.464], [0.932, 4.583, 16.24], [0.916, 8.271, 16.173], [0.915, 0.89, 16.172], [2.05, 2.72, 16.791], [2.058, 6.428, 16.752], [2.044, 10.119, 16.698], [5.24, 4.59, 17.019], [5.222, 8.266, 16.948], [5.249, 0.918, 17.01], [4.116, 2.751, 17.585], [4.106, 6.424, 17.522], [4.103, 10.119, 17.508], [0.156, 2.766, 18.316], [0.125, 6.44, 18.26], [0.127, 10.078, 18.242], [2.493, 4.561, 18.457], [2.433, 8.292, 18.416], [2.497, 0.903, 18.434], [4.855, 4.596, 19.228], [4.843, 8.274, 19.144], [4.86, 0.901, 19.216], [3.779, 2.741, 19.83], [3.709, 6.476, 19.702], [3.725, 10.082, 19.698], [0.568, 4.604, 19.945], [0.502, 8.246, 19.919], [0.58, 0.898, 19.891]]}}], "notes_on_the_results": {"notes": ["the search could add or remove atoms at the chemical potentials given, as if from a reservoir, and the interface energy includes what that gained; had the two crystals been their only source, with pure elements left over, the same cells would give 2.61 J/m², or less if those elements reacted in turn"]}, "run_times": ["structure search with the learned potential PET-MAD, 2 runs (114 to 217 atoms): 544 to 1,694 s each on 16 vCPUs (AMD EPYC, Intel Xeon).", "r²SCAN relaxation in our DFT code (217 atoms): 423 s on 16 vCPUs (AMD EPYC).", "r²SCAN single point in our DFT code (217 atoms): 1,621 s on 16 vCPUs (AMD EPYC)."]}